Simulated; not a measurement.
{"formula": "MnGe3I8", "space_group": "R-3m", "property": "effective masses", "method": {"name": "r²SCAN+U+rVV10 without spin–orbit coupling or phonons, as the bare bands' conductivity masses, averaged over each edge's carriers at 300 K", "program": "The DFT code and BoltzTraP2 26.3.1", "known_error": "We have no test on magnets, whose masses depend strongly on the functional and the U."}, "notes": ["A carrier's mass is the harmonic mean over directions.", "The distance to the next band is the least at one k-point, among the states within 0.1 eV of the edge.", "The masses are averaged over magnetic domains.", "Spin–orbit coupling on its heavy atoms can change the masses markedly.", "The moments are held in their order, which a real crystal may have lost at 300 K. Another order, even of nearly the same energy, can halve or double a heavy mass.", "These masses can depend strongly on the U, and with the same U two codes differed by a quarter in one of our tests. Real carriers in such a crystal may hop as small polarons, which are left out.", "The remaining notes are on the crystal's structure and ground state.", "In our tests on five chlorides and bromides, the gap in r²SCAN with a U was up to 1.5 eV too narrow.", "r²SCAN+U+rVV10 can choose the wrong magnetic order, or give one to a crystal that really has none."], "caution": "Some of these results are doubtful; see the notes after them.", "values": {"electron_mass_mₑ": 0.4, "electron_masses_by_direction_mₑ": {"in the ab plane": 0.29, "along c": 1.6}, "electron_density_of_states_mass_mₑ": 0.53, "effective_density_of_conduction_states_at_300_K_per_cm3": 9.8e+18, "distance_to_the_next_conduction_band_of_its_spin_eV": 0.03, "hole_mass_mₑ": 1.7, "hole_masses_by_direction_mₑ": {"in the ab plane": 1.4, "along c": 3.0}, "hole_density_of_states_mass_mₑ": 8.3, "effective_density_of_valence_states_at_300_K_per_cm3": 6e+20, "distance_to_the_next_valence_band_of_its_spin_eV": 0.0}, "structure": {"cell": {"a": 8.416, "c": 20.736}, "sites": [["Mn", "3a", 0, 0, 0], ["Ge", "9e", 0.5, 0, 0], ["I", "6c", 0, 0, 0.2487], ["I", "18h", 0.163, 0.837, 0.0825]], "relaxed_in": "r²SCAN+U+rVV10 (U = 1.7 eV on Mn)", "starting_structure": "a calculated one from the Alexandria database"}, "ground_state": {"method": "r²SCAN+U+rVV10", "program": "dft", "energy_above_hull_meV_per_atom": 3, "magnetic_order": "antiferromagnetic"}, "notes_on_the_results": {"notes": ["The magnetic cell is twice as large as the crystal's primitive cell. That folds the bands, so the next band can be the same one, brought from another wavevector.", "A check of the slopes at some points suggests that the interpolation makes the holes about 11% too heavy.", "The remaining notes are on the crystal's structure and ground state.", "The crystal's relaxation began in space group C2/m with 12 atoms in the primitive cell, and ended within 0.03 Å of the higher symmetry of space group R-3m.", "The spins lie 8.4 Å or more apart and hardly couple, so they would be paramagnetic at all but the lowest temperatures."]}, "run_times": {"this_property": ["r²SCAN+U+rVV10 single point with band energies, 7 runs (24 atoms, 60 k-points, spin-polarised): from 21 s (bands at 1 k-point) to 6.7 min (bands at 320 k-points) on 16 vCPUs, summing to 25 min.", "BoltzTraP2, band interpolation and Boltzmann transport (24 atoms, 24 bands, 698 irreducible k-points): 15 s on 4 vCPUs (AMD EPYC).", "Together these used 6.6 vCPU-hours."]}}